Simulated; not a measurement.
{"series": "AlN with n Zn on cation sites and n Ti on cation sites, in a cell of 48 formula units, as a film at -3% strain", "what_changes": "the number n", "about": "These values are gathered from the members' own records, and the series may have further members that aren't given here. A pair of members is compared in the methods that have both. The methods disagree on it if two put it in opposite orders, each by more than any stated margin, and it's otherwise too close to tell if one is within that margin. Signs are counted likewise. A percentage is null where the mean size is within the margin. Agreement between methods doesn't show that they're right.", "quantities": [{"quantity": "the wurtzite phase's gap, in eV", "methods_and_checks": ["DFT, from structures that the learned potential PET-MAD proposed. Each semilocal functional has its own relaxations, and any other method is a single point on those of r²SCAN+rVV10. A film is a bulk cell, strained from its own composition's stress-free wurtzite phase. The gap counts a defect's level. The nearest checks against measurements follow. The HSE06 gap, against AlScN, AlBN, AlYN and ZnMgO films: 12% off on 13 values (mark 10%); the changes are 39% off; 7 of 8 go the right way. This missed our marks."], "members": [{"member": "n = 0 (Al48N48)", "r²SCAN+rVV10": 5.31, "r²SCAN": 5.32, "PBEsol": 4.49, "LDA": 4.72, "HSE06": 6.08, "G₀W₀@r²SCAN": 6.89}, {"member": "n = 4 (Al40Zn4Ti4N48)", "r²SCAN+rVV10": 2.01, "r²SCAN": 2.01, "PBEsol": 1.74, "LDA": 1.71, "HSE06": 2.96}, {"member": "n = 8 (Al32Zn8Ti8N48)", "r²SCAN+rVV10": 1.38, "r²SCAN": 1.39, "PBEsol": 1.15, "LDA": 1.12, "HSE06": 2.27}], "agreement": {"margin": 0.03, "all methods": {"on_each_member's_sign": {"agree": 3, "disagree": 0}, "on_each_pair's_order": {"agree": 3, "disagree": 0}}, "r²SCAN against r²SCAN+rVV10": {"on_each_member's_sign": {"agree": 3, "disagree": 0}, "on_each_pair's_order": {"agree": 3, "disagree": 0}, "mean_difference": 0.00667, "mean_absolute_difference_as_percent_of_the_mean_size": 0.2, "mean_absolute_difference_in_changes_between_members_as_percent_of_their_mean_size": 0.3}, "PBEsol against r²SCAN+rVV10": {"on_each_member's_sign": {"agree": 3, "disagree": 0}, "on_each_pair's_order": {"agree": 3, "disagree": 0}, "mean_difference": -0.44, "mean_absolute_difference_as_percent_of_the_mean_size": 15.2, "mean_absolute_difference_in_changes_between_members_as_percent_of_their_mean_size": 15.0}, "LDA against r²SCAN+rVV10": {"on_each_member's_sign": {"agree": 3, "disagree": 0}, "on_each_pair's_order": {"agree": 3, "disagree": 0}, "mean_difference": -0.383, "mean_absolute_difference_as_percent_of_the_mean_size": 13.2, "mean_absolute_difference_in_changes_between_members_as_percent_of_their_mean_size": 8.4}, "HSE06 against r²SCAN+rVV10": {"on_each_member's_sign": {"agree": 3, "disagree": 0}, "on_each_pair's_order": {"agree": 3, "disagree": 0}, "mean_difference": 0.87, "mean_absolute_difference_as_percent_of_the_mean_size": 30.0, "mean_absolute_difference_in_changes_between_members_as_percent_of_their_mean_size": 4.6}}}, {"quantity": "the barrier to uniform reversal by the layered hexagonal structure, in meV per formula unit", "methods_and_checks": ["DFT, from structures that the learned potential PET-MAD proposed. Each semilocal functional has its own relaxations, and any other method is a single point on those of r²SCAN+rVV10. A film is a bulk cell, strained from its own composition's stress-free wurtzite phase. A barrier is its top over the starting state, so it leaves out the larger climb from any lower structure on the way. Barriers have no measured values. The nearest checks against measurements follow, for r²SCAN+rVV10. The steepest slope of a uniform reversal's energy against its polarisation, in stress-free cells, against alloy films' coercive fields: 4.0 times as large on 9 values (mark 50%). This missed our marks. In clamped AlScN it's 6 times. Films switch by nuclei and moving walls. That slope's relative changes, against those of coercive fields: the changes are 39% off; 12 of 14 go the right way. This met our marks."], "members": [{"member": "n = 0 (Al48N48)", "r²SCAN+rVV10": 707.7, "r²SCAN": 707.1, "PBEsol": 664.0, "LDA": 685.1, "HSE06": 700.5, "RPA@r²SCAN": 699.9}, {"member": "n = 4 (Al40Zn4Ti4N48)", "r²SCAN+rVV10": 598.3, "r²SCAN": 597.8, "PBEsol": 556.7, "LDA": 574.0, "HSE06": 592.9}, {"member": "n = 8 (Al32Zn8Ti8N48)", "r²SCAN+rVV10": 565.2, "r²SCAN": 564.0, "PBEsol": 527.4, "LDA": 542.8, "HSE06": 564.6}], "agreement": {"margin": 2.0, "all methods": {"on_each_member's_sign": {"agree": 3, "disagree": 0}, "on_each_pair's_order": {"agree": 3, "disagree": 0}}, "r²SCAN against r²SCAN+rVV10": {"on_each_member's_sign": {"agree": 3, "disagree": 0}, "on_each_pair's_order": {"agree": 3, "disagree": 0}, "mean_difference": -0.767, "mean_absolute_difference_as_percent_of_the_mean_size": 0.1, "mean_absolute_difference_in_changes_between_members_as_percent_of_their_mean_size": 0.5}, "PBEsol against r²SCAN+rVV10": {"on_each_member's_sign": {"agree": 3, "disagree": 0}, "on_each_pair's_order": {"agree": 3, "disagree": 0}, "mean_difference": -41.0, "mean_absolute_difference_as_percent_of_the_mean_size": 6.6, "mean_absolute_difference_in_changes_between_members_as_percent_of_their_mean_size": 4.1}, "LDA against r²SCAN+rVV10": {"on_each_member's_sign": {"agree": 3, "disagree": 0}, "on_each_pair's_order": {"agree": 3, "disagree": 0}, "mean_difference": -23.1, "mean_absolute_difference_as_percent_of_the_mean_size": 3.7, "mean_absolute_difference_in_changes_between_members_as_percent_of_their_mean_size": 1.3}, "HSE06 against r²SCAN+rVV10": {"on_each_member's_sign": {"agree": 3, "disagree": 0}, "on_each_pair's_order": {"agree": 3, "disagree": 0}, "mean_difference": -4.4, "mean_absolute_difference_as_percent_of_the_mean_size": 0.7, "mean_absolute_difference_in_changes_between_members_as_percent_of_their_mean_size": 4.6}}}, {"quantity": "the barrier on the lowest free path found, in meV per formula unit", "methods_and_checks": ["DFT, from structures that the learned potential PET-MAD proposed. Each semilocal functional has its own relaxations, and any other method is a single point on those of r²SCAN+rVV10. A film is a bulk cell, strained from its own composition's stress-free wurtzite phase. A barrier is its top over the starting state, so it leaves out the larger climb from any lower structure on the way. On a free path the rows of atoms needn't reverse in step, so its barrier depends on the cell's size. The main method is r²SCAN+rVV10. The other methods have only the saddle that is highest in the main one. Barriers have no measured values. The nearest checks against measurements follow, for r²SCAN+rVV10. The steepest slope of a uniform reversal's energy against its polarisation, in stress-free cells, against alloy films' coercive fields: 4.0 times as large on 9 values (mark 50%). This missed our marks. In clamped AlScN it's 6 times. Films switch by nuclei and moving walls. That slope's relative changes, against those of coercive fields: the changes are 39% off; 12 of 14 go the right way. This met our marks."], "members": [{"member": "n = 0 (Al48N48)", "r²SCAN+rVV10": 110.5, "r²SCAN": 105.8, "PBEsol": 108.6, "LDA": 113.0, "HSE06": 106.9}, {"member": "n = 4 (Al40Zn4Ti4N48)", "note": "Its own record lists a doubt. ", "r²SCAN+rVV10": 90.7, "r²SCAN": 85.7, "PBEsol": 89.9, "LDA": 94.4, "HSE06": 86.1}, {"member": "n = 8 (Al32Zn8Ti8N48)", "note": "Its own record lists a doubt. In LDA no saddle was found near the free path's top, so it has no value there.", "r²SCAN+rVV10": 89.6, "r²SCAN": 85.1, "PBEsol": 86.2, "HSE06": 84.1}], "agreement": {"margin": 2.0, "all methods": {"on_each_member's_sign": {"agree": 3, "disagree": 0}, "on_each_pair's_order": {"agree": 2, "disagree": 0, "too_close_to_tell": 1}}, "r²SCAN against r²SCAN+rVV10": {"on_each_member's_sign": {"agree": 3, "disagree": 0}, "on_each_pair's_order": {"agree": 2, "disagree": 0, "too_close_to_tell": 1}, "mean_difference": -4.73, "mean_absolute_difference_as_percent_of_the_mean_size": 4.9, "mean_absolute_difference_in_changes_between_members_as_percent_of_their_mean_size": 2.4}, "PBEsol against r²SCAN+rVV10": {"on_each_member's_sign": {"agree": 3, "disagree": 0}, "on_each_pair's_order": {"agree": 2, "disagree": 0, "too_close_to_tell": 1}, "mean_difference": -2.03, "mean_absolute_difference_as_percent_of_the_mean_size": 2.1, "mean_absolute_difference_in_changes_between_members_as_percent_of_their_mean_size": 12.4}, "HSE06 against r²SCAN+rVV10": {"on_each_member's_sign": {"agree": 3, "disagree": 0}, "on_each_pair's_order": {"agree": 2, "disagree": 0, "too_close_to_tell": 1}, "mean_difference": -4.57, "mean_absolute_difference_as_percent_of_the_mean_size": 4.7, "mean_absolute_difference_in_changes_between_members_as_percent_of_their_mean_size": 9.1}, "LDA against r²SCAN+rVV10": {"on_each_member's_sign": {"agree": 2, "disagree": 0}, "on_each_pair's_order": {"agree": 1, "disagree": 0}, "mean_difference": 3.1, "mean_absolute_difference_as_percent_of_the_mean_size": 3.1, "mean_absolute_difference_in_changes_between_members_as_percent_of_their_mean_size": 6.1}}}, {"quantity": "the polarisation that reverses by the layered hexagonal structure, in μC/cm²", "methods_and_checks": ["DFT, from structures that the learned potential PET-MAD proposed. Each semilocal functional has its own relaxations, and any other method is a single point on those of r²SCAN+rVV10. A film is a bulk cell, strained from its own composition's stress-free wurtzite phase. The nearest checks against measurements follow, for r²SCAN+rVV10. The polarisation, against the remanent one of AlScN, AlBN, AlYN, AlGdN, GaScN and ZnMgO films: 7% off on 15 values (mark 10%); the changes are 37% off; 6 of 6 go the right way. This met our marks."], "members": [{"member": "n = 0 (Al48N48)", "r²SCAN+rVV10": 149.8, "r²SCAN": 149.4, "PBEsol": 149.0, "LDA": 151.7}, {"member": "n = 4 (Al40Zn4Ti4N48)", "r²SCAN+rVV10": 146.0, "r²SCAN": 145.5, "PBEsol": 145.4, "LDA": 148.0}, {"member": "n = 8 (Al32Zn8Ti8N48)", "r²SCAN+rVV10": 143.8, "r²SCAN": 143.3, "PBEsol": 143.5, "LDA": 146.0}], "agreement": {"margin": 0.3, "all methods": {"on_each_member's_sign": {"agree": 3, "disagree": 0}, "on_each_pair's_order": {"agree": 3, "disagree": 0}}, "r²SCAN against r²SCAN+rVV10": {"on_each_member's_sign": {"agree": 3, "disagree": 0}, "on_each_pair's_order": {"agree": 3, "disagree": 0}, "mean_difference": -0.467, "mean_absolute_difference_as_percent_of_the_mean_size": 0.3, "mean_absolute_difference_in_changes_between_members_as_percent_of_their_mean_size": 1.7}, "PBEsol against r²SCAN+rVV10": {"on_each_member's_sign": {"agree": 3, "disagree": 0}, "on_each_pair's_order": {"agree": 3, "disagree": 0}, "mean_difference": -0.567, "mean_absolute_difference_as_percent_of_the_mean_size": 0.4, "mean_absolute_difference_in_changes_between_members_as_percent_of_their_mean_size": 8.3}, "LDA against r²SCAN+rVV10": {"on_each_member's_sign": {"agree": 3, "disagree": 0}, "on_each_pair's_order": {"agree": 3, "disagree": 0}, "mean_difference": 2.03, "mean_absolute_difference_as_percent_of_the_mean_size": 1.4, "mean_absolute_difference_in_changes_between_members_as_percent_of_their_mean_size": 5.0}}}]}